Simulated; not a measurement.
{"series": "Responses to fields and strains: Fluorite oxides with 6 N on anion sites and 3 anion vacancies, in a cell of 32 formula units, stress-free", "what_changes": "the host", "about": "These values are gathered from the members' own records, and the series may have further members that aren't given here. A pair of members is compared in the methods that have both. The methods disagree on it if two put it in opposite orders, each by more than any stated margin, and it's otherwise too close to tell if one is within that margin. Signs are counted likewise. A percentage is null where the mean size is within the margin. Agreement between methods doesn't show that they're right.", "quantities": [{"quantity": "the polar phase's mean static permittivity", "methods_and_checks": ["DFT, for one domain at 0 K, from structures that the learned potential PET-MAD proposed. Each functional has its own relaxations. Against measurements, the static permittivity of stress-free cells in r²SCAN+rVV10 had errors of −31 to +145% (8 values) in HfO2 and its alloys and −11 to +27% (6 values) in ZrO2 and its alloys."], "members": [{"member": "Hf0.5Zr0.5O2", "note": "In LDA and HSE06 the polar cell lies 25 to 26% of the way from the pure phase to the tetragonal phase, so its piezoelectric constants can be far from an undistorted one's. Of two searches for the stress-free polar phase, before any neutral vacancy was added, the less distorted cell was kept, which lay 23% of the way to another phase or variant. The other, at 37%, was 21 meV per formula unit lower in r²SCAN+rVV10.", "r²SCAN+rVV10": 24.7, "r²SCAN": 25.2, "PBEsol": 26.3, "LDA": 26.4, "HSE06": 24.3}, {"member": "HfO2", "note": "In HSE06 the polar cell lies 25% of the way from the pure phase to the tetragonal phase, so its piezoelectric constants can be far from an undistorted one's.", "r²SCAN+rVV10": 23.5, "r²SCAN": 24.0, "PBEsol": 24.8, "LDA": 24.1, "HSE06": 23.3}], "agreement": {"margin": 0.2, "all methods": {"on_each_member's_sign": {"agree": 2, "disagree": 0}, "on_each_pair's_order": {"agree": 1, "disagree": 0}}, "r²SCAN against r²SCAN+rVV10": {"on_each_member's_sign": {"agree": 2, "disagree": 0}, "on_each_pair's_order": {"agree": 1, "disagree": 0}, "mean_difference": 0.5, "mean_absolute_difference_as_percent_of_the_mean_size": 2.1, "mean_absolute_difference_in_changes_between_members_as_percent_of_their_mean_size": 0.0}, "PBEsol against r²SCAN+rVV10": {"on_each_member's_sign": {"agree": 2, "disagree": 0}, "on_each_pair's_order": {"agree": 1, "disagree": 0}, "mean_difference": 1.45, "mean_absolute_difference_as_percent_of_the_mean_size": 6.0, "mean_absolute_difference_in_changes_between_members_as_percent_of_their_mean_size": 25.0}, "LDA against r²SCAN+rVV10": {"on_each_member's_sign": {"agree": 2, "disagree": 0}, "on_each_pair's_order": {"agree": 1, "disagree": 0}, "mean_difference": 1.15, "mean_absolute_difference_as_percent_of_the_mean_size": 4.8, "mean_absolute_difference_in_changes_between_members_as_percent_of_their_mean_size": 91.7}, "HSE06 against r²SCAN+rVV10": {"on_each_member's_sign": {"agree": 2, "disagree": 0}, "on_each_pair's_order": {"agree": 1, "disagree": 0}, "mean_difference": -0.3, "mean_absolute_difference_as_percent_of_the_mean_size": 1.2, "mean_absolute_difference_in_changes_between_members_as_percent_of_their_mean_size": 16.7}}}, {"quantity": "the polar phase's e33, in C/m²", "methods_and_checks": ["DFT, for one domain at 0 K, from structures that the learned potential PET-MAD proposed. Each functional has its own relaxations. Signs are for an axis along the polarisation, as counted from the fluorite structure. This quantity wasn't checked against measurements in HfO2 or ZrO2."], "members": [{"member": "Hf0.5Zr0.5O2", "note": "In LDA and HSE06 the polar cell lies 25 to 26% of the way from the pure phase to the tetragonal phase, so its piezoelectric constants can be far from an undistorted one's. Of two searches for the stress-free polar phase, before any neutral vacancy was added, the less distorted cell was kept, which lay 23% of the way to another phase or variant. The other, at 37%, was 21 meV per formula unit lower in r²SCAN+rVV10.", "r²SCAN": -0.71, "PBEsol": -0.78, "LDA": -0.69, "HSE06": -0.65}, {"member": "HfO2", "note": "In HSE06 the polar cell lies 25% of the way from the pure phase to the tetragonal phase, so its piezoelectric constants can be far from an undistorted one's.", "r²SCAN": -0.21, "PBEsol": -0.23, "LDA": -0.16, "HSE06": -0.22}]}, {"quantity": "the polar phase's d33 with its plane clamped, in pm/V", "methods_and_checks": ["DFT, for one domain at 0 K, from structures that the learned potential PET-MAD proposed. Each functional has its own relaxations. Signs are for an axis along the polarisation, as counted from the fluorite structure. This quantity wasn't checked against measurements in HfO2 or ZrO2."], "members": [{"member": "Hf0.5Zr0.5O2", "note": "In LDA and HSE06 the polar cell lies 25 to 26% of the way from the pure phase to the tetragonal phase, so its piezoelectric constants can be far from an undistorted one's. Of two searches for the stress-free polar phase, before any neutral vacancy was added, the less distorted cell was kept, which lay 23% of the way to another phase or variant. The other, at 37%, was 21 meV per formula unit lower in r²SCAN+rVV10.", "r²SCAN": -1.76, "PBEsol": -1.98, "LDA": -1.52, "HSE06": -1.56}, {"member": "HfO2", "note": "In HSE06 the polar cell lies 25% of the way from the pure phase to the tetragonal phase, so its piezoelectric constants can be far from an undistorted one's.", "r²SCAN": -0.47, "PBEsol": -0.53, "LDA": -0.31, "HSE06": -0.48}]}, {"quantity": "the tetragonal phase's mean static permittivity", "methods_and_checks": ["DFT, for one domain at 0 K, from structures that the learned potential PET-MAD proposed. Each functional has its own relaxations. Against measurements, the static permittivity of stress-free cells in r²SCAN+rVV10 had errors of −31 to +145% (8 values) in HfO2 and its alloys and −11 to +27% (6 values) in ZrO2 and its alloys."], "members": [{"member": "Hf0.5Zr0.5O2", "r²SCAN+rVV10": 35.7, "r²SCAN": 39.1, "PBEsol": 38.0, "LDA": 33.5, "HSE06": 36.5}, {"member": "HfO2", "note": "In r²SCAN, PBEsol and HSE06 the tetragonal cell has distorted with the cell's own period, and only 50 to 65% of the Hf and Zr that could have eight bonds keep them. That can halve its permittivity. The other methods are in a less distorted form. In r²SCAN+rVV10 the tetragonal cell would deform if it were wholly free, so its permittivity is only that of a held cell. The other methods weren't tested for that. The tetragonal phase's atoms moved further after its cell was relaxed, which leaves a stress of 1.2 GPa in r²SCAN and 0.7 GPa in PBEsol.", "PBEsol": 51.1, "LDA": 42.3, "HSE06": 31.7}]}, {"quantity": "the monoclinic phase's mean static permittivity", "methods_and_checks": ["DFT, for one domain at 0 K, from structures that the learned potential PET-MAD proposed. Each functional has its own relaxations. Against measurements, the static permittivity of stress-free cells in r²SCAN+rVV10 had errors of −31 to +145% (8 values) in HfO2 and its alloys and −11 to +27% (6 values) in ZrO2 and its alloys."], "members": [{"member": "Hf0.5Zr0.5O2", "r²SCAN+rVV10": 18.7, "r²SCAN": 19.2, "PBEsol": 19.7, "LDA": 18.6, "HSE06": 18.5}, {"member": "HfO2", "r²SCAN+rVV10": 18.2, "r²SCAN": 18.7, "PBEsol": 19.2, "LDA": 18.3, "HSE06": 18.1}], "agreement": {"margin": 0.2, "all methods": {"on_each_member's_sign": {"agree": 2, "disagree": 0}, "on_each_pair's_order": {"agree": 1, "disagree": 0}}, "r²SCAN against r²SCAN+rVV10": {"on_each_member's_sign": {"agree": 2, "disagree": 0}, "on_each_pair's_order": {"agree": 1, "disagree": 0}, "mean_difference": 0.5, "mean_absolute_difference_as_percent_of_the_mean_size": 2.7, "mean_absolute_difference_in_changes_between_members_as_percent_of_their_mean_size": 0.0}, "PBEsol against r²SCAN+rVV10": {"on_each_member's_sign": {"agree": 2, "disagree": 0}, "on_each_pair's_order": {"agree": 1, "disagree": 0}, "mean_difference": 1.0, "mean_absolute_difference_as_percent_of_the_mean_size": 5.4, "mean_absolute_difference_in_changes_between_members_as_percent_of_their_mean_size": 0.0}, "LDA against r²SCAN+rVV10": {"on_each_member's_sign": {"agree": 2, "disagree": 0}, "on_each_pair's_order": {"agree": 1, "disagree": 0}, "mean_difference": 0.0, "mean_absolute_difference_as_percent_of_the_mean_size": 0.5, "mean_absolute_difference_in_changes_between_members_as_percent_of_their_mean_size": 40.0}, "HSE06 against r²SCAN+rVV10": {"on_each_member's_sign": {"agree": 2, "disagree": 0}, "on_each_pair's_order": {"agree": 1, "disagree": 0}, "mean_difference": -0.15, "mean_absolute_difference_as_percent_of_the_mean_size": 0.8, "mean_absolute_difference_in_changes_between_members_as_percent_of_their_mean_size": 20.0}}}]}